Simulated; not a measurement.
{"formula": "Cu2RhCl6", "space_group": "P-1", "property": "one free layer's structure and bands, and the energy to peel it off the crystal", "method": {"name": "r²SCAN+rVV10", "program": "dft", "known_error": "Layers with moments or a Hubbard U are all but untested against measurement, and in our tests of r²SCAN+rVV10 on others its exfoliation energies lay within the wide scatter of measurements for three crystals and 35% under the one measurement for a fourth, and of gapless layers only graphene has been compared, whose work function it put 0.3 eV too low."}, "notes": ["The layer's values leave out spin–orbit coupling.", "The free layer keeps the order of spins that it has within the crystal, and no other was tried.", "Without a Hubbard U, r²SCAN can turn an insulating oxide or halide with moments into a metal, so the real layer may have a gap.", "The layer was relaxed with about 14 Å of vacuum between its images, keeping its symmetry, and wasn't tested for distortions or unstable vibrations. Its cell is converged to about 0.3% by its stress, with any steps made between relaxations in fixed cells.", "The space group and the ground state are the bulk crystal's, as are the sizes of the errors in the later notes, though their warnings about the method hold for the layer too.", "The remaining notes are on the crystal's structure and ground state.", "r²SCAN binds monovalent Cu in halides too weakly against divalent Cu and the metal, by 0.3 to 0.5 eV for each Cu atom in our tests against measurement. So it makes the real CuCl, CuBr and CuI unstable, and halides with less Cu too stable.", "Without a U, r²SCAN+rVV10 can turn an insulating oxide or halide with moments into a metal.", "r²SCAN+rVV10 can give a metal moments that are too large, or that the real one lacks, and can choose the wrong order."], "caution": "Some of these results are doubtful; see the notes after them.", "values": {"exfoliation_energy_meV_per_Å2": null, "exfoliation_energy_without_relaxing_the_layer_meV_per_Å2": 19.0, "layer_band_gap_eV": null, "layer_spacing_in_the_crystal_Å": 5.7, "shortest_contact_between_layers_Å": 3.48}, "structure": {"free_layer": {"layer_group_in_its_standard_setting": "c2/m11", "cell": {"a": 6.032, "b": 6.032, "gamma": 117.05}, "columns": ["element", "x", "y", "height_Å", "moment_within_its_sphere_μB"], "atoms": [["Cu", 0.3294, 0.6706, 0.0, -0.35], ["Cu", 0.6706, 0.3294, 0.0, -0.35], ["Rh", 0.0, 0.0, 0.0, -0.01], ["Cl", 0.2985, 0.9722, -1.39, -0.04], ["Cl", 0.9722, 0.2985, -1.39, -0.04], ["Cl", 0.6791, 0.6791, -1.201, -0.06], ["Cl", 0.3209, 0.3209, 1.201, -0.06], ["Cl", 0.0278, 0.7015, 1.39, -0.04], ["Cl", 0.7015, 0.0278, 1.39, -0.04]], "relaxed_in": "r²SCAN+rVV10"}, "bulk_crystal": {"cell": {"a": 5.942, "b": 6.181, "c": 6.638, "alpha": 63.37, "beta": 64.69, "gamma": 62.76}, "sites": [["Cu", "2i", 0.2941, 0.2652, 0.211], ["Rh", "1a", 0, 0, 0], ["Cl", "2i", 0.0759, 0.7678, 0.7656], ["Cl", "2i", 0.2377, 0.6273, 0.2411], ["Cl", "2i", 0.3834, 0.104, 0.7521]], "relaxed_in": "r²SCAN+rVV10", "starting_structure": "a calculated one, made by putting other elements into a structure from the Materials Project or the Crystallography Open Database and relaxing it with the learned potential PET-OMat"}}, "ground_state": {"method": "r²SCAN+rVV10", "program": "dft", "energy_above_hull_meV_per_atom": 45, "magnetic_order": "ferromagnetic", "kind_of_order_is_decided_in_this_method": false}, "notes_on_the_results": {"notes": ["As the free layer relaxes it breaks or forms bonds (Cl–Cu goes from 3.38 to 2.36 Å), so it's no longer the crystal's layer. So the relaxed layer's figures are unreliable, and none is given as a value. Its structure is given as its runs left it.", "The layer changes its shape when it's freed, with atoms moving by up to 1.2 Å.", "The layer's bands touch or nearly do, so in this method any gap is under 0.05 eV.", "Those are one spin's bands, and the other spin has a gap.", "The shortest contact between the crystal's layers is Cu–Cl, which may be partly a chemical bond, unlike those in the van der Waals crystals of our tests.", "The remaining notes are on the crystal's structure and ground state.", "The crystal's relaxation began in space group R-3 with 9 atoms in the primitive cell, and didn't keep that symmetry.", "Started from a learned potential's guess instead, DFT relaxes the crystal into another form, with space group P-1 and 20.36 Å³ per atom, which is 34 meV per atom lower, and which the energy above the hull doesn't count.", "The magnetic order is undecided, since the lowest states are too close to rank with confidence."]}, "run_times": {"this_property": ["r²SCAN+rVV10 single point, 10 runs (9 atoms, spin-polarised): from 12 s (81 k-points, cell with vacuum) to 1.7 min (1,080 k-points) on 16 vCPUs, summing to 8.6 min.", "r²SCAN+rVV10 relaxation in a fixed cell, 6 runs (9 atoms, 90 k-points, spin-polarised, cell with vacuum): from 17 s to 53 s (both of those: 4 steps) on 16 vCPUs, summing to 3.3 min.", "r²SCAN+rVV10 single point with band energies, 2 runs (9 atoms, 81 k-points, spin-polarised, cell with vacuum): 24 s (bands at 133 k-points) and 38 s (bands at 68 k-points) on 16 vCPUs.", "Together these used 3.4 vCPU-hours."]}}